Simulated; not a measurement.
{"formula": "YCo3Ge2", "space_group": "P6/mmm", "property": "orbital make-up of the electronic states", "method": {"name": "r²SCAN, with Löwdin's projections of the states", "program": "our DFT code", "known_error": "In our tests on 61 crystals, our DFT code and VASP agreed within 0.05 eV on a centre and 1 point on a share nine times in ten, but another choice of orbitals often changes a share by 10 to 60% of itself, and typically moves a centre by 0.1 eV, or by 0.3 for an early metal's d and 0.7 for a metal's p."}, "notes": ["Our DFT code projects the states on free atoms' orbitals, made orthogonal by Löwdin's method, and our own script averages over energy, so counts and shares are approximate.", "A shell's centre is the mean energy of the middle 80% of its filled states, over all its element's atoms, and its marks are the means around their 10% and 90% points. Its count includes its share of the bonds, so a formally empty shell has one too.", "Energies are from the Fermi level, and states are counted down to −12 eV, or −17 for Y 4d, Ge 4s and Ge 4p. A shell may have gaps between its marks, so its centre is a mean and needn't be a level. Weight in a distant band can pull a mark far out, and the centre too.", "Densities of states are of both spins, and are converged to about 5%, except beside narrow peaks and in dips. Those at the Fermi level are averaged over about 0.1 eV, so beside a steep edge they take in its tail.", "The rest of the states lies in shells that aren't named, such as most elements' outer s, or in no orbital, as between the atoms. Most metals' empty p shells aren't projected on, so their neighbours' counts and shares take in part of that weight.", "The d shell of Y is wide enough to take in part of the neighbours' states, so its weight in the filled states and at the Fermi level can be too high.", "The remaining notes are on the crystal's structure and ground state.", "r²SCAN puts the magnetic metals Cr, Fe and Co too low in energy beside many of their compounds, so one that has been made can seem unstable, most of all where that element is among its competing phases."], "values": {"filled_shells": {"Y 4d": {"electrons_per_atom": 2.2, "centre_eV": -2.51, "lower_mark_eV": -7.9, "upper_mark_eV": -0.6}, "Co 3d": {"electrons_per_atom": 8.0, "centre_eV": -1.59, "lower_mark_eV": -3.6, "upper_mark_eV": -0.5}, "Ge 4s": {"electrons_per_atom": 1.4, "centre_eV": -9.59, "lower_mark_eV": -11.4, "upper_mark_eV": -5.2}, "Ge 4p": {"electrons_per_atom": 3.0, "centre_eV": -4.0, "lower_mark_eV": -6.8, "upper_mark_eV": -1.5}}, "states_at_the_fermi_level_per_eV_per_atom": 0.39, "mean_states_per_eV_per_atom_in_ranges_from_the_fermi_level": {"−1.5 to 0 eV": 1.55, "−0.3 to 0 eV": 0.67, "0 to 0.3 eV": 0.34, "0 to 1.5 eV": 0.61}, "shares_at_the_fermi_level_percent": {"Co 3d": 67, "Ge 4p": 13, "Y 4d": 10, "Ge 4s": 2, "the rest": 7}, "states_at_the_fermi_level_per_eV_per_atom_of_its_element": {"Y 4d": 0.24, "Co 3d": 0.52, "Ge 4s": 0.025, "Ge 4p": 0.15}}, "structure": {"cell": {"a": 5.253, "c": 3.59}, "sites": [["Y", "1a", 0, 0, 0], ["Co", "3g", 0.5, 0, 0.5], ["Ge", "2c", "1/3", "2/3", 0]], "relaxed_in": "r²SCAN", "starting_structure": "a calculated one from the Alexandria database"}, "ground_state": {"method": "r²SCAN", "program": "our DFT code", "energy_above_hull_meV_per_atom": 115, "magnetic_order": "none"}, "notes_on_the_results": {"notes": ["Within 1.5 eV of the Fermi level the density of states, per eV and atom and averaged over about 0.1 eV, is highest (2.39) at −0.85 eV. It stays above half of that from −1.83 to −0.38 eV, which reaches beyond those 1.5 eV. Within 1.5 eV of the Fermi level it is lowest (0.32) at +0.10 eV."]}, "run_times": {"this_property": ["Our DFT code, r²SCAN single point with density of states (6 atoms, 640 k-points, 4,050-point k-mesh for the density of states): 44 s on 4 vCPUs (Intel Xeon)."]}}